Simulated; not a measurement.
{"formula": "FrHS2O7", "space_group": "P-1", "property": "relaxed structure and formation energy", "method": {"name": "r²SCAN", "program": "dft", "known_error": "On oxides and halides in our tests, it missed measured formation enthalpies by 0.07 eV per atom and volumes by 1% on average."}, "notes": ["The values with spin–orbit coupling rest on a further run, with no atom moved. All the others leave it out.", "The hull is built from a list of measured and predicted phases of these elements, in the same method. Most of those were relaxed by a learned potential and then loosely by DFT, which in a few left the potential's cell as it was.", "A label such as S1 counts that element's sites, in the structure's order.", "Our list of phases has no other structure of this formula, so none was compared.", "Nearly all the compounds of Fr from which the hull is built are copies of like elements' compounds, so a missing competing phase is likelier than usual.", "Francium has no stable isotope, so this crystal is radioactive.", "The gap in r²SCAN is typically 20 to 30% too narrow, by our tests."], "structure": {"cell": {"a": 5.446, "b": 8.146, "c": 9.01, "alpha": 94.27, "beta": 104.17, "gamma": 105.6}, "sites": [["Fr", "2i", 0.2091, 0.3155, 0.145], ["H", "2i", 0.1913, 0.8939, 0.3396], ["S", "2i", 0.1388, 0.2961, 0.6227], ["S", "2i", 0.4799, 0.1379, 0.8241], ["O", "2i", 0.1077, 0.8621, 0.4267], ["O", "2i", 0.1444, 0.396, 0.7621], ["O", "2i", 0.1665, 0.3751, 0.4899], ["O", "2i", 0.2411, 0.0326, 0.8507], ["O", "2i", 0.3535, 0.9564, 0.2241], ["O", "2i", 0.3766, 0.7105, 0.0624], ["O", "2i", 0.3826, 0.2164, 0.6583]], "relaxed_in": "r²SCAN", "before_relaxation": {"source": "a guess, made by putting other elements into another crystal's structure, with its cell estimated from like compounds, by learned potentials and a fit to DFT's volumes", "space_group": "P-1", "cell": {"a": 5.516, "b": 8.19, "c": 8.884, "alpha": 94.37, "beta": 101.91, "gamma": 105.84}, "sites": [["Fr", "2i", 0.1811, 0.3101, 0.132], ["H", "2i", 0.1734, 0.8829, 0.3397], ["S", "2i", 0.1587, 0.3092, 0.6208], ["S", "2i", 0.4799, 0.1417, 0.818], ["O", "2i", 0.0886, 0.8453, 0.4286], ["O", "2i", 0.1641, 0.4068, 0.7644], ["O", "2i", 0.191, 0.3924, 0.4874], ["O", "2i", 0.2392, 0.0405, 0.8475], ["O", "2i", 0.3579, 0.9569, 0.2314], ["O", "2i", 0.3767, 0.7081, 0.068], ["O", "2i", 0.3932, 0.2236, 0.6508]]}}, "values": {"formation_energy_eV_per_atom": -1.506, "energy_above_hull_meV_per_atom": 0, "band_gap_eV": 6.1, "gap_is_direct": true, "least_direct_gap_eV": 6.1, "density_g_per_cm3": 3.6, "volume_Å3_per_atom": 16.77, "magnetic_order": "none", "formation_energy_with_spin_orbit_eV_per_atom": -1.505, "band_gap_with_spin_orbit_eV": 6.09, "least_direct_gap_with_spin_orbit_eV": 6.09, "dimensions_of_bonding": 3, "is_polar": false, "nearest_neighbours_Å": {"H–O": 1.02, "S–O": 1.42, "Fr–O": 3.18}, "neighbours": {"Fr": "10 O at 3.18 to 3.59 Å [2 more O at 3.89 to 3.95 Å]", "H": "1 O at 1.02 Å, facing 1 O at 1.55 Å (O–H···O 172°)", "S1": "4 O at 1.42 to 1.60 Å", "S2": "4 O (2 at 1.44, 1 at 1.46 and 1 at 1.69 Å)", "O1": "1 H at 1.02 Å and 1 S at 1.53 Å", "O2 and O6": "1 S at 1.43 to 1.44 Å and 3 Fr at 3.22 to 3.59 Å", "O3 and O5": "1 S at 1.42 to 1.46 Å and 1 Fr at 3.18 to 3.31 Å", "O4": "1 S at 1.44 Å and 2 Fr at 3.22 and 3.45 Å", "O7": "2 S at 1.60 and 1.69 Å (123° apart)"}, "shortest_distances_of_other_pairs_Å": {"Fr–S": 3.9}, "lowest_mixture_of_other_formulas": [{"formula": "Fr(H2SO4)(HSO4)", "space_group": "P2_1/c", "share_of_atoms": 0.424, "formation_energy_eV_per_atom": -1.441, "structure_is_by_analogy": true}, {"formula": "Fr2S2O7", "space_group": "P-1", "share_of_atoms": 0.333, "formation_energy_eV_per_atom": -1.777, "structure_is_by_analogy": true}, {"formula": "SO3", "space_group": "P2_1/c", "share_of_atoms": 0.242, "formation_energy_eV_per_atom": -1.117, "structure_is_from": "the Materials Project"}], "energy_above_that_mixture_meV_per_atom": -31}, "notes_on_the_results": {"notes": ["DFT reaches this structure both by itself and after a learned potential has taken the relaxation's first steps. No distortion of lower symmetry was looked for, except any that an order of spins or orbitals brings, so the crystal may be unstable against one.", "Through its 4 O, each S shares a corner with 1 S (S–O–S 123°). That count leaves out Fr.", "The formation energy is relative to bcc Fr (a calculated form, as the solid has never been made), H₂ molecules, orthorhombic S₈ and O₂ molecules.", "The relaxed crystal is itself among the listed phases, one built by analogy with a form of CsHS₂O₇.", "No moments survive from a start with parallel spins.", "The band gap is direct, at Γ."]}, "run_times": {"relaxation_and_ground_state": ["The learned potential PET-MAD, first guess at the structure, which DFT may not use (22 atoms): 19 s on 4 vCPUs (AMD EPYC).", "r²SCAN single point, 3 runs (22 atoms): from 24 s (32 k-points, spin-polarised) to 50 s (112 k-points) on 16 vCPUs (Intel Xeon), summing to 1.9 min.", "r²SCAN single point (22 atoms, 20 k-points): 23 s on 4 vCPUs (Intel Xeon).", "r²SCAN relaxation, 3 runs (22 atoms): from 37 s (20 k-points, 5 steps) to 2.3 min (32 k-points, 13 steps) on 16 vCPUs (Intel Xeon), summing to 4.2 min.", "r²SCAN single point with band energies, 2 runs (22 atoms, 32 k-points): 20 s (bands at 30 k-points) and 53 s (bands at 130 k-points) on 16 vCPUs (Intel Xeon).", "r²SCAN+SOC single point with band energies (22 atoms, 20 k-points, bands at 12 k-points): 2.1 min on 16 vCPUs (Intel Xeon).", "Together these used 2.6 vCPU-hours."]}}